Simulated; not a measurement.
{"formula": "BaPd2Ge3", "space_group": "Cmcm", "property": "electric field gradients and quadrupole couplings", "method": {"name": "r²SCAN", "program": "our DFT code", "known_error": "In our tests on 74 crystals, 83 quadrupole couplings of various elements lay typically 10% from the measured ones, and within 25% four times in five, though small ones can be far off."}, "notes": ["The gradients are for atoms at rest. Vzz is the tensor's principal value of largest size. A coupling is the size of eQVzz/h, for the isotope's tabulated quadrupole moment Q (Stone, IAEA, INDC(NDS)-0833, 2021). A site's number counts its element's sites in the structure's order.", "The gradient at Pd is what is left of large parts that cancel. In our repeats of gradients over 0.3 × 10²¹ V/m² that passed our other checks, our DFT code's and VASP's sizes differed by over a quarter at 3 of 36 sites of Pd and 12 of 55 of Pt."], "caution": "Some of these results are doubtful; see the notes after them.", "values": {"sites": {"Ba": {"Vzz_1e21_V_per_m2": 2.74, "asymmetry": 0.25, "Vzz_axis": "along a", "isotope": "137Ba", "quadrupole_coupling_size_MHz": 15.6, "highest_NQR_line_MHz": 7.9}, "Pd": {"Vzz_1e21_V_per_m2": -4.84, "asymmetry": 0.69, "isotope": "105Pd", "quadrupole_coupling_size_MHz": 77.3, "highest_NQR_line_MHz": 21.5}, "Ge1": {"Vzz_1e21_V_per_m2": -6.06, "asymmetry": 0.18, "isotope": "73Ge", "quadrupole_coupling_size_MHz": 28.7, "highest_NQR_line_MHz": 4.77}, "Ge2": {"Vzz_1e21_V_per_m2": 7.7, "asymmetry": 0.55, "isotope": "73Ge", "quadrupole_coupling_size_MHz": 36.5, "highest_NQR_line_MHz": 5.93}}}, "structure": {"cell": {"a": 8.335, "b": 9.901, "c": 6.348}, "sites": [["Ba", "4c", 0, 0.2021, 0.25], ["Pd", "8e", 0.3267, 0, 0], ["Ge", "4c", 0, 0.6355, 0.25], ["Ge", "8g", 0.148, 0.8822, 0.25]], "relaxed_in": "r²SCAN", "starting_structure": "a calculated one from the Alexandria database"}, "ground_state": {"method": "r²SCAN", "program": "our DFT code", "energy_above_hull_meV_per_atom": 91, "magnetic_order": "none"}, "notes_on_the_results": {"notes": ["At Pd, Ge1 and Ge2, a coarser mesh of k-points may change the gradient by up to a quarter, or by 0.04 × 10²¹ V/m² where it is small."]}, "run_times": {"this_property": ["Our DFT code, r²SCAN single point with electric field gradients, 2 runs (12 atoms): 12 s (800 k-points) and 18 s (360 k-points) on 16 vCPUs."]}}